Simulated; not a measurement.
{"formula": "BaAg2Hg2O4", "space_group": "P4/nbm", "property": "Seebeck coefficient against doping and temperature", "of": {"carriers": "electrons"}, "method": {"name": "Boltzmann equation at a constant relaxation time, on HSE06's bands with spin–orbit coupling, as our own script fitted them to its levels and r²SCAN's", "program": "The DFT code and BoltzTraP2 26.3.1", "known_error": "In our only tests with gaps over 1 eV in r²SCAN, on three oxides and TiCoSb, whose gaps reach 2.2 eV, it fell short of all 14 measured coefficients, typically by a third."}, "notes": ["BoltzTraP2 interpolated the bands from 78 k-points that symmetry leaves distinct, and misses further points near the edges by about 1 meV.", "Each mass is that of one parabolic band with as many electrons and the same conductivity or Seebeck coefficient.", "The values without an axis are for grains of all orientations side by side.", "While one sign of carrier conducts, the coefficient depends on how the relaxation time changes with energy, and not on its length. The second set of values has scattering in proportion to the density of states, which in doped crystals missed measurements by more, nearly always falling short, and sometimes had the wrong sign.", "The highest power factor is sought among the dopings of 10¹⁷ to 10²¹ per cm³ that give the coefficient the carriers' own sign, and leave the Fermi level within 0.5 eV of the gap.", "Doping only moves the Fermi level in the static crystal's bands, which is crude at 10²¹ per cm³. Phonon drag and polarons are left out, and whether the crystal can be so doped or so heated isn't calculated.", "The remaining notes are on the crystal's structure and ground state.", "r²SCAN puts Cu's and Ag's filled d levels too high, so such a compound's gap is typically 0.8 to 1.5 eV too narrow, and can close."], "caution": "Some of these results are doubtful; see the notes after them.", "values": {"net_doping_per_cm3": [1e+18, 1e+19, 1e+20, 1e+21], "seebeck_coefficient_microvolt_per_K": {"300 K": [-346, -162, -49, null], "600 K": [-438, -246, -92, null], "900 K": [-494, -298, -126, null]}, "seebeck_coefficient_with_scattering_by_density_of_states_microvolt_per_K": {"300 K": [-298, -122, -33, null], "600 K": [-388, -199, -65, null], "900 K": [-444, -250, -91, null]}, "seebeck_coefficient_by_axis_microvolt_per_K": {"a": {"300 K": [-346, -162, -49, null], "600 K": [-438, -246, -92, null], "900 K": [-493, -298, -125, null]}, "c": {"300 K": [-347, -162, -48, null], "600 K": [-438, -246, -91, null], "900 K": [-494, -299, -127, null]}}, "conductivity_over_relaxation_time_1e18_per_ohm_m_s": {"300 K": [0.087, 0.86, 8.0, null], "600 K": [0.084, 0.83, 8.1, null], "900 K": [0.082, 0.82, 8.0, null]}, "conductivity_over_relaxation_time_by_axis_1e18_per_ohm_m_s": {"a": {"300 K": [0.086, 0.85, 7.9, null], "600 K": [0.083, 0.82, 8.0, null], "900 K": [0.081, 0.81, 7.9, null]}, "c": {"300 K": [0.089, 0.88, 8.2, null], "600 K": [0.086, 0.85, 8.3, null], "900 K": [0.084, 0.84, 8.2, null]}}, "fermi_level_above_the_conduction_band_bottom_eV": {"300 K": [-0.04, 0.04, 0.23, null], "600 K": [-0.13, 0.0, 0.22, null], "900 K": [-0.25, -0.06, 0.21, null]}, "conductivity_mass_in_electron_masses": {"300 K": [0.32, 0.33, 0.35, null], "600 K": [0.34, 0.34, 0.35, null], "900 K": [0.34, 0.34, 0.35, null]}, "seebeck_mass_in_electron_masses": {"300 K": [0.32, 0.32, 0.35, null], "600 K": [0.33, 0.33, 0.35, null], "900 K": [0.33, 0.34, 0.34, null]}, "highest_power_factor_over_relaxation_time_1e10_W_per_m_K2_s": {"300 K": 2.3, "600 K": 6.9, "900 K": 13}, "doping_at_that_power_factor_per_cm3": {"300 K": 2e+19, "600 K": 7e+19, "900 K": 9e+19}, "seebeck_coefficient_at_that_power_factor_microvolt_per_K": {"300 K": -128, "600 K": -114, "900 K": -131}, "gap_of_these_bands_eV": 1.96}, "structure": {"origin_choice": 2, "cell": {"a": 6.821, "c": 7.091}, "sites": [["Ag", "4e", 0, 0, 0], ["Ba", "2b", 0.25, 0.25, 0.5], ["Hg", "4h", 0.75, 0.25, 0.2795], ["O", "8m", 0.0419, 0.9581, 0.2887]], "relaxed_in": "r²SCAN", "starting_structure": "a measured one from the Crystallography Open Database"}, "ground_state": {"method": "r²SCAN", "program": "dft", "energy_above_hull_meV_per_atom": 0, "magnetic_order": "none"}, "notes_on_the_results": {"notes": ["The bands are r²SCAN's, corrected by a fit to HSE06's own levels at 48 k-points. Near the edges the fit misses a point that is left out of it by about 11 meV, on average.", "The bands have a gap of 1.96 eV, against a gap of 1.39 eV in r²SCAN with spin–orbit coupling.", "Within 0.3 eV of their bottom, the conduction bands have minima at Γ (one valley).", "A null Seebeck coefficient at one doping is where the Fermi level would lie over 0.5 eV beyond the gap, which wasn't calculated."]}, "run_times": {"this_property": ["r²SCAN+SOC single point with band energies, 4 runs (18 atoms, 36 k-points): from 12 s (bands at 6 k-points) to 38 s (bands at 71 k-points) on 16 vCPUs (AMD EPYC), summing to 89 s.", "Gaussian-process model of a hybrid's correction to the bands, 4 runs: 1 to 2 s each on 4 vCPUs (AMD EPYC), summing to 5 s.", "HSE06+SOC single point with band energies, 7 runs (18 atoms, 3×3×3 k-mesh, bands at 6 k-points, light settings): 55 s to 2.2 min each on 32 vCPUs, summing to 12 min.", "BoltzTraP2, band interpolation and Boltzmann transport (18 atoms, 10 bands, 78 irreducible k-points): 3 s on 4 vCPUs (AMD EPYC).", "BoltzTraP2, band interpolation and search for valleys (18 atoms, 10 bands, 78 irreducible k-points): 2 s on 4 vCPUs (AMD EPYC).", "Together these used 6.9 vCPU-hours."]}}